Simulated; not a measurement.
{"formula": "Sr3CaMnTi3O12", "space_group": "Pma2", "property": "effective masses", "method": {"name": "r²SCAN+U without spin–orbit coupling or phonons, as the bare bands' conductivity masses, averaged over each edge's carriers at 300 K", "program": "The DFT code and BoltzTraP2 26.3.1", "known_error": "We have no test on magnets, whose masses depend strongly on the functional and the U."}, "notes": ["A carrier's mass is the harmonic mean over directions.", "The distance to the next band is the least at one k-point, among the states within 0.1 eV of the edge.", "The moments are held in their order, which a real crystal may have lost at 300 K. Another order, even of nearly the same energy, can halve or double a heavy mass.", "The calculated cell is nearly 16 copies of a smaller one. That folds the bands, so the next band can be the same one, brought from another wavevector.", "These masses can depend strongly on the U, and with the same U two codes differed by a quarter in one of our tests. Real carriers in such a crystal may hop as small polarons, which are left out.", "The remaining notes are on the crystal's structure and ground state.", "In our tests on oxides, the gap in r²SCAN with a U missed measured ones by 0.5 eV on average, and was about as often too wide as too narrow.", "r²SCAN+U can choose the wrong magnetic order, or give one to a crystal that really has none."], "caution": "Some of these results are doubtful; see the notes after them.", "values": {"electron_mass_mₑ": 0.68, "electron_masses_by_direction_mₑ": {"along a": 0.26, "along c": 2.9, "along b": 3.2}, "electron_density_of_states_mass_mₑ": 1.2, "effective_density_of_conduction_states_at_300_K_per_cm3": 3.2e+19, "distance_to_the_next_conduction_band_of_its_spin_eV": 0.0, "hole_mass_mₑ": 1.9, "hole_masses_by_direction_mₑ": {"along c": 1.1, "along a": 2.5, "along b": 3.4}, "hole_density_of_states_mass_mₑ": 4.7, "effective_density_of_valence_states_at_300_K_per_cm3": 2.6e+20, "distance_to_the_next_valence_band_of_its_spin_eV": 0.0}, "structure": {"cell": {"a": 7.704, "b": 7.701, "c": 7.779}, "sites": [["Sr", "2c", 0.25, 0.2474, 0], ["Sr", "2c", 0.25, 0.2468, 0.492], ["Sr", "2c", 0.25, 0.7526, 0.4932], ["Ca", "2c", 0.25, 0.7546, 0.0024], ["Mn", "2a", 0, 0, 0.2454], ["Ti", "2a", 0, 0, 0.7498], ["Ti", "2b", 0, 0.5, 0.2451], ["Ti", "2b", 0, 0.5, 0.7489], ["O", "2a", 0, 0, 0.4916], ["O", "2a", 0, 0, 1.0009], ["O", "2b", 0, 0.5, 0.4952], ["O", "2b", 0, 0.5, 0.9968], ["O", "2c", 0.25, 0.5252, 0.24], ["O", "2c", 0.25, 0.4629, 0.7443], ["O", "2c", 0.25, 0.9695, 0.2389], ["O", "2c", 0.25, 1.0354, 0.7453], ["O", "4d", 0.0389, 0.751, 0.7541], ["O", "4d", -0.023, 0.7549, 0.2457]], "relaxed_in": "r²SCAN+U (U = 1.7 eV on Mn and 1.4 eV on Ti)", "starting_structure": "a calculated one from the Materials Project"}, "ground_state": {"method": "r²SCAN+U", "program": "dft", "energy_above_hull_meV_per_atom": 18, "magnetic_order": "antiferromagnetic"}, "notes_on_the_results": {"notes": ["The gap of these bands, 1.40 eV, is well under HSE06's, 2.45, but HSE06 can overstate the gaps of such compounds, so either may be the nearer."]}, "run_times": {"this_property": ["r²SCAN+U single point with band energies, 12 runs (80 atoms, 48 k-points, spin-polarised): from 2.9 min (bands at 16 k-points) to 16 min (bands at 108 k-points) on 16 vCPUs (AMD EPYC), summing to 2.0 h.", "BoltzTraP2, band interpolation and Boltzmann transport (80 atoms, 32 bands, 603 irreducible k-points): 14 s on 4 vCPUs (AMD EPYC).", "Together these used 32 vCPU-hours."]}}